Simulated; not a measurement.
{"series": "Selective deposition: a molecule's loss from a layer of triazole [1,2,4-triazole] on each surface, by heat", "what_changes": "the surface", "about": "These values are gathered from the members' own records, and the series may have further members that aren't given here. A pair of members is compared in the methods that have both. The methods disagree on it if two put it in opposite orders, each by more than any stated margin, and it's otherwise too close to tell if one is within that margin. Signs are counted likewise. A percentage is null where the mean size is within the margin. Agreement between methods doesn't show that they're right.", "quantities": [{"quantity": "the energy of the fastest reaction's top, from the reactants, in eV", "methods_and_checks": ["Each member is the first loss from one small, full layer, of a molecule from its better-held half (or of the nearest pairs, for a disulfide). A molecule's going back as it came is left out of the losses by heat. Which sorts were searched depends on what lies near those molecules, such as a proton of the face's, so a difference between members may be their packings' doing. A lower path, or another reaction altogether, may exist. Plane-wave PAW DFT on slabs in the DFT code. Learned potentials proposed the structures, r²SCAN+rVV10 converged them, and any other method is a single point on those. Energies have no zero-point terms. The fastest of the searched reactions is taken for each member, by transition-state theory at 250 °C and 10 Pa, so its sort can change along the series. No rate can exceed the gas's collisions with a site. A star marks what is bound to the surface, and an amorphous face is one small patch, whose sites may not be typical. A product can fall back until its by-product leaves, or until a further step uses it up, which is assumed to take a second. An H atom that splits off an arriving molecule on a metal is assumed not to return. This method's transition states missed our check against measurements: r²SCAN+rVV10 put 18 of 19, mostly of small molecules on silicon and metals, lower against the gas than experiments do, and was off by 0.38 eV on average (76% of their mean size, or 3.7 decades in a rate at 250 °C), and rev-vdW-DF2 by 0.30 eV (59%). A second check judged r²SCAN+rVV10's mean errors by pass marks that we fixed beforehand. Its measurements are mostly of small molecules, and its desorptions mostly of weakly bound ones, near 200 K. The 55 free-energy barriers to desorption from metals were 22% off, mostly too high, which passes, but is no better than guessing one value for all (rev-vdW-DF2 was 30% off, mostly too low, and misses). Without Au and Ag r²SCAN+rVV10's error is 32%, which would miss. The 31 on bare oxides and graphite were 18% off, which passes (rev-vdW-DF2 was 29% off, and misses). The 20 prefactors of desorption were 1.5 decades off, mostly too high, which only just passes, but is no better than guessing one value for all. The 16 free-energy barriers to a first reaction on metals were 26% off, mostly too low, which misses (rev-vdW-DF2 was 26% off, mostly too low, and misses). The 14 free-energy barriers to a layer's decomposition on metals were 51% off, mostly too high, which misses, and is no better than guessing one value for all (rev-vdW-DF2 was 50% off, and misses). The worst was four times too high, in a perfect layer that left its fragments no free site, and 3 more layers gave no value. The 10 chances that a precursor reacts at a collision were 4.2 decades off, too high in 8, which misses, and is no better than guessing one value for all (rev-vdW-DF2 was 4.0 decades off, too high in 8, and misses). About half of those references are our estimates from the dose that saturates a face, whereas the calculation is for its best site. The 12 chances that H₂ or CH₄ reacts at a collision with a metal were 1.6 decades off, too high in 12, which passes (rev-vdW-DF2 was 1.0 decades off, too high in 10, and passes). The 43 full layers' densities were 27% off, which misses. On metals the outcome was right for 42 of 43 molecules that react on heating, and 18 of 27 that leave whole, which misses. Another 5 of its slowest cases hadn't ended. No rate was checked for a precursor of Mo, Ru or Hf, on a native oxide, or for any precursor on a layer. These are calculated steps on ideal slabs, and no forecast of whether or where a film grows, even where the methods agree. A rule that we built on such steps called 22 of 50 published cases of selective deposition rightly (44%), where always saying “no selectivity” gets 25."], "members": [{"member": "amorphous Al₂O₃ with 7.2 OH per nm²", "note": "triazole* → triazole. Its saddle is very loose, or another motion's. In r²SCAN+rVV10 its products lie 0.98 eV above that top, which can matter more to its rate.", "r²SCAN+rVV10": 0.8, "rev-vdW-DF2": 0.88, "optB88-vdW": 0.88, "HSE06-D3(BJ)": 0.73, "ωB97M-V": 0.81}, {"member": "amorphous HfO₂ with 6.7 OH per nm²", "note": "C₂H₂N₃* + H* → triazole. In r²SCAN+rVV10 its products lie 0.77 eV above that top, which can matter more to its rate. The layer is crowded, in that its weakest molecule gains 0.3 eV less than a lone one in r²SCAN+rVV10. Any one molecule's loss can relieve that, so a fast loss may only thin the layer.", "r²SCAN+rVV10": 1.21, "rev-vdW-DF2": 1.07, "optB88-vdW": 1.11, "HSE06-D3(BJ)": 1.13, "ωB97M-V": 1.42}, {"member": "amorphous SiO₂ with 4.1 OH per nm²", "note": "C₂H₂N₃* + H* → triazole. Another proposed path, which might be lower, came to nothing in DFT. In r²SCAN+rVV10 its products lie 1.01 eV above that top, which can matter more to its rate. The step C₂H₂N₃* + H* → triazole uses up a cell's 1 remaining acidic H, so by itself it can take at most 1 of its 5 molecules, and only thins the layer. The layer is crowded, in that its weakest molecule gains 0.6 eV less than a lone one in r²SCAN+rVV10. Any one molecule's loss can relieve that, so a fast loss may only thin the layer.", "r²SCAN+rVV10": 1.0, "rev-vdW-DF2": 0.91, "optB88-vdW": 0.98, "HSE06-D3(BJ)": 0.98, "ωB97M-V": 1.09}, {"member": "amorphous Si₃N₄ with 4.3 NH₂ and 4.3 NH per nm²", "note": "C₂H₂N₃* + H* → triazole. A stretch of its way has no located saddle, and a higher one may lie there. In r²SCAN+rVV10 its products lie 2.03 eV above that top, which can matter more to its rate. The layer is crowded, in that its weakest molecule gains 0.5 eV less than a lone one in r²SCAN+rVV10. Any one molecule's loss can relieve that, so a fast loss may only thin the layer.", "r²SCAN+rVV10": 1.73, "rev-vdW-DF2": 1.68, "optB88-vdW": 1.72, "HSE06-D3(BJ)": 1.77, "ωB97M-V": 1.8}], "agreement": {"margin": 0.03, "all methods": {"on_each_member's_sign": {"agree": 4, "disagree": 0}, "on_each_pair's_order": {"agree": 5, "disagree": 0, "too_close_to_tell": 1}}, "rev-vdW-DF2 against r²SCAN+rVV10": {"on_each_member's_sign": {"agree": 4, "disagree": 0}, "on_each_pair's_order": {"agree": 5, "disagree": 0, "too_close_to_tell": 1}, "mean_difference": -0.05, "mean_absolute_difference_as_percent_of_the_mean_size": 7.6, "mean_absolute_difference_in_changes_between_members_as_percent_of_their_mean_size": 23.3}, "optB88-vdW against r²SCAN+rVV10": {"on_each_member's_sign": {"agree": 4, "disagree": 0}, "on_each_pair's_order": {"agree": 6, "disagree": 0}, "mean_difference": -0.0125, "mean_absolute_difference_as_percent_of_the_mean_size": 4.4, "mean_absolute_difference_in_changes_between_members_as_percent_of_their_mean_size": 18.3}, "HSE06-D3(BJ) against r²SCAN+rVV10": {"on_each_member's_sign": {"agree": 4, "disagree": 0}, "on_each_pair's_order": {"agree": 6, "disagree": 0}, "mean_difference": -0.0325, "mean_absolute_difference_as_percent_of_the_mean_size": 4.4, "mean_absolute_difference_in_changes_between_members_as_percent_of_their_mean_size": 13.7}, "ωB97M-V against r²SCAN+rVV10": {"on_each_member's_sign": {"agree": 4, "disagree": 0}, "on_each_pair's_order": {"agree": 6, "disagree": 0}, "mean_difference": 0.095, "mean_absolute_difference_as_percent_of_the_mean_size": 8.0, "mean_absolute_difference_in_changes_between_members_as_percent_of_their_mean_size": 20.7}}}, {"quantity": "the fastest reaction's effective free-energy barrier G at 250 °C, in eV, such that its rate for a site is (kT/h) exp(−G/kT)", "methods_and_checks": ["Each member is the first loss from one small, full layer, of a molecule from its better-held half (or of the nearest pairs, for a disulfide). A molecule's going back as it came is left out of the losses by heat. Which sorts were searched depends on what lies near those molecules, such as a proton of the face's, so a difference between members may be their packings' doing. A lower path, or another reaction altogether, may exist. Plane-wave PAW DFT on slabs in the DFT code. Learned potentials proposed the structures, r²SCAN+rVV10 converged them, and any other method is a single point on those. Energies have no zero-point terms. The fastest of the searched reactions is taken for each member, by transition-state theory at 250 °C and 10 Pa, so its sort can change along the series. No rate can exceed the gas's collisions with a site. A star marks what is bound to the surface, and an amorphous face is one small patch, whose sites may not be typical. A product can fall back until its by-product leaves, or until a further step uses it up, which is assumed to take a second. An H atom that splits off an arriving molecule on a metal is assumed not to return. This method's transition states missed our check against measurements: r²SCAN+rVV10 put 18 of 19, mostly of small molecules on silicon and metals, lower against the gas than experiments do, and was off by 0.38 eV on average (76% of their mean size, or 3.7 decades in a rate at 250 °C), and rev-vdW-DF2 by 0.30 eV (59%). A second check judged r²SCAN+rVV10's mean errors by pass marks that we fixed beforehand. Its measurements are mostly of small molecules, and its desorptions mostly of weakly bound ones, near 200 K. The 55 free-energy barriers to desorption from metals were 22% off, mostly too high, which passes, but is no better than guessing one value for all (rev-vdW-DF2 was 30% off, mostly too low, and misses). Without Au and Ag r²SCAN+rVV10's error is 32%, which would miss. The 31 on bare oxides and graphite were 18% off, which passes (rev-vdW-DF2 was 29% off, and misses). The 20 prefactors of desorption were 1.5 decades off, mostly too high, which only just passes, but is no better than guessing one value for all. The 16 free-energy barriers to a first reaction on metals were 26% off, mostly too low, which misses (rev-vdW-DF2 was 26% off, mostly too low, and misses). The 14 free-energy barriers to a layer's decomposition on metals were 51% off, mostly too high, which misses, and is no better than guessing one value for all (rev-vdW-DF2 was 50% off, and misses). The worst was four times too high, in a perfect layer that left its fragments no free site, and 3 more layers gave no value. The 10 chances that a precursor reacts at a collision were 4.2 decades off, too high in 8, which misses, and is no better than guessing one value for all (rev-vdW-DF2 was 4.0 decades off, too high in 8, and misses). About half of those references are our estimates from the dose that saturates a face, whereas the calculation is for its best site. The 12 chances that H₂ or CH₄ reacts at a collision with a metal were 1.6 decades off, too high in 12, which passes (rev-vdW-DF2 was 1.0 decades off, too high in 10, and passes). The 43 full layers' densities were 27% off, which misses. On metals the outcome was right for 42 of 43 molecules that react on heating, and 18 of 27 that leave whole, which misses. Another 5 of its slowest cases hadn't ended. No rate was checked for a precursor of Mo, Ru or Hf, on a native oxide, or for any precursor on a layer. These are calculated steps on ideal slabs, and no forecast of whether or where a film grows, even where the methods agree. A rule that we built on such steps called 22 of 50 published cases of selective deposition rightly (44%), where always saying “no selectivity” gets 25."], "members": [{"member": "amorphous Al₂O₃ with 7.2 OH per nm²", "note": "triazole* → triazole. Its saddle is very loose, or another motion's. In r²SCAN+rVV10 its products lie 0.98 eV above that top, which can matter more to its rate. In r²SCAN+rVV10 that rate is 10^1.5 s⁻¹.", "r²SCAN+rVV10": 1.2, "rev-vdW-DF2": 1.2, "optB88-vdW": 1.36, "HSE06-D3(BJ)": 1.18, "ωB97M-V": 1.26}, {"member": "amorphous HfO₂ with 6.7 OH per nm²", "note": "C₂H₂N₃* + H* → triazole. In r²SCAN+rVV10 its products lie 0.77 eV above that top, which can matter more to its rate. In r²SCAN+rVV10 that rate is 10^0.5 s⁻¹. The layer is crowded, in that its weakest molecule gains 0.3 eV less than a lone one in r²SCAN+rVV10. Any one molecule's loss can relieve that, so a fast loss may only thin the layer.", "r²SCAN+rVV10": 1.3, "rev-vdW-DF2": 0.95, "optB88-vdW": 1.14, "HSE06-D3(BJ)": 1.21, "ωB97M-V": 1.5}, {"member": "amorphous SiO₂ with 4.1 OH per nm²", "note": "C₂H₂N₃* + H* → triazole. Another proposed path, which might be lower, came to nothing in DFT. In r²SCAN+rVV10 its products lie 1.01 eV above that top, which can matter more to its rate. In r²SCAN+rVV10 that rate is 10^-1.1 s⁻¹. The step C₂H₂N₃* + H* → triazole uses up a cell's 1 remaining acidic H, so by itself it can take at most 1 of its 5 molecules, and only thins the layer. The layer is crowded, in that its weakest molecule gains 0.6 eV less than a lone one in r²SCAN+rVV10. Any one molecule's loss can relieve that, so a fast loss may only thin the layer.", "r²SCAN+rVV10": 1.47, "rev-vdW-DF2": 1.31, "optB88-vdW": 1.52, "HSE06-D3(BJ)": 1.42, "ωB97M-V": 1.5}, {"member": "amorphous Si₃N₄ with 4.3 NH₂ and 4.3 NH per nm²", "note": "C₂H₂N₃* + H* → triazole. A stretch of its way has no located saddle, and a higher one may lie there. In r²SCAN+rVV10 its products lie 2.03 eV above that top, which can matter more to its rate. In r²SCAN+rVV10 that rate is 10^-17.7 s⁻¹. The layer is crowded, in that its weakest molecule gains 0.5 eV less than a lone one in r²SCAN+rVV10. Any one molecule's loss can relieve that, so a fast loss may only thin the layer.", "r²SCAN+rVV10": 3.19, "rev-vdW-DF2": 2.95, "optB88-vdW": 3.09, "HSE06-D3(BJ)": 3.3, "ωB97M-V": 3.27}], "agreement": {"margin": 0.05, "all methods": {"on_each_member's_sign": {"agree": 4, "disagree": 0}, "on_each_pair's_order": {"agree": 4, "disagree": 1, "too_close_to_tell": 1}}, "rev-vdW-DF2 against r²SCAN+rVV10": {"on_each_member's_sign": {"agree": 4, "disagree": 0}, "on_each_pair's_order": {"agree": 5, "disagree": 1}, "mean_difference": -0.187, "mean_absolute_difference_as_percent_of_the_mean_size": 10.5, "mean_absolute_difference_in_changes_between_members_as_percent_of_their_mean_size": 18.4}, "optB88-vdW against r²SCAN+rVV10": {"on_each_member's_sign": {"agree": 4, "disagree": 0}, "on_each_pair's_order": {"agree": 5, "disagree": 1}, "mean_difference": -0.0125, "mean_absolute_difference_as_percent_of_the_mean_size": 6.6, "mean_absolute_difference_in_changes_between_members_as_percent_of_their_mean_size": 18.1}, "HSE06-D3(BJ) against r²SCAN+rVV10": {"on_each_member's_sign": {"agree": 4, "disagree": 0}, "on_each_pair's_order": {"agree": 5, "disagree": 0, "too_close_to_tell": 1}, "mean_difference": -0.0125, "mean_absolute_difference_as_percent_of_the_mean_size": 3.8, "mean_absolute_difference_in_changes_between_members_as_percent_of_their_mean_size": 10.3}, "ωB97M-V against r²SCAN+rVV10": {"on_each_member's_sign": {"agree": 4, "disagree": 0}, "on_each_pair's_order": {"agree": 5, "disagree": 0, "too_close_to_tell": 1}, "mean_difference": 0.0925, "mean_absolute_difference_as_percent_of_the_mean_size": 5.2, "mean_absolute_difference_in_changes_between_members_as_percent_of_their_mean_size": 8.6}}}]}